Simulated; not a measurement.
{"series": "the reactions of one O vacancy (at O42, a vacancy of O) in a stack of amorphous La₂O₃ on amorphous SiO₂, by the reagent", "what_changes": "the reagent", "about": "These values are gathered from the members' own records, and the series may have further members that aren't given here. A pair of members is compared in the methods that have both. The methods disagree on it if two put it in opposite orders, each by more than any stated margin, and it's otherwise too close to tell if one is within that margin. Signs are counted likewise. A percentage is null where the mean size is within the margin. Agreement between methods doesn't show that they're right.", "quantities": [{"quantity": "the barrier from the start, in eV", "methods_and_checks": [{"for": ["H that leaves", "a proton that strips its H"], "about": "Plane-wave PAW DFT, with waves that fade out about a cutoff of 510 eV and end at 561, the one k-point (¼, ¼, ¼) and 0.01 eV of Gaussian smearing. A learned potential proposed each route, and r²SCAN and HSE06 each relaxed its ends and its elastic band, unless a member's note says otherwise. The other hybrids are single points on HSE06's path, and the other functionals on r²SCAN's. Each member has its own lowest route, so the partner atoms can differ, as well as what the series changes. A route has a start and an end. Each is this route's own local minimum, with the reactants or the products side by side, and their lowest form can lie well under it. Against 10 measured activation energies of H₂'s reaction with dangling bonds and of the H's loss, with zero-point terms, HSE06 was 0.35 eV off on average (16% of their size). That missed our marks, but beat predicting no change between like cases. The others' mean misses were: HISS 0.36 eV (17%), r²SCAN 0.39 eV (18%). At the Si and Ge of a channel, its barriers counted from H₂ in the gas were on average 0.33 eV too low (21%), and its energies to free an H atom 0.48 eV too high (18%). Some of the measured barriers count from H₂ dissolved in the oxide, which could move that first error by 0.1 eV (6%) either way. Those are all in Si, SiGe, SiC or SiO₂, and no other material's, passivant's or step's energy was checked."}, {"for": ["H₂"], "about": "Plane-wave PAW DFT, with waves that fade out about a cutoff of 510 eV and end at 561, the one k-point (¼, ¼, ¼) and 0.01 eV of Gaussian smearing. A learned potential proposed each route, and r²SCAN and HSE06 each relaxed its ends and its elastic band, unless a member's note says otherwise. The other hybrids are single points on HSE06's path, and the other functionals on r²SCAN's. Each member has its own lowest route, so the partner atoms can differ, as well as what the series changes. A route has a start and an end. Each is this route's own local minimum, with the reactants or the products side by side, and their lowest form can lie well under it. A site alone was relaxed once from the clean stack's structure, with no search for lower forms. Against 10 measured activation energies of H₂'s reaction with dangling bonds and of the H's loss, with zero-point terms, HSE06 was 0.35 eV off on average (16% of their size). That missed our marks, but beat predicting no change between like cases. The others' mean misses were: HISS 0.36 eV (17%), r²SCAN 0.39 eV (18%). At the Si and Ge of a channel, its barriers counted from H₂ in the gas were on average 0.33 eV too low (21%), and its energies to free an H atom 0.48 eV too high (18%). Some of the measured barriers count from H₂ dissolved in the oxide, which could move that first error by 0.1 eV (6%) either way. Those are all in Si, SiGe, SiC or SiO₂, and no other material's, passivant's or step's energy was checked."}], "members": [{"member": "H that leaves", "note": "The step is H in the O vacancy → the vacancy + H on a nearby anion, in a cell of charge +1.", "HSE06": 1.89, "HISS": 2.11, "r²SCAN": 1.9}, {"member": "H₂", "note": "The step is the O vacancy + H₂ → 2 H on its cations. In HSE06 an atom over 5 Å away moves by over 0.4 Å between the ends, so the energies may include a change in the stack itself. In r²SCAN the start's H₂ is stretched, so it is bound to the site and not free. In r²SCAN the start lies under 0.03 eV below the top, and so is hardly a minimum. The two paths differ in whether La8–O81, La24–O181, La34–O62, La8–O168, La14–O56 and La19–H196 change, so some of the functionals' spread may come from that.", "HSE06": 0.06, "HISS": 0.07, "r²SCAN": 0.03, "r²SCAN+rVV10": 0.03, "RPBE": 0.06}, {"member": "a proton that strips its H", "note": "The step is H in the O vacancy + H on a nearby anion → the vacancy + H₂, in a cell of charge +2. In HSE06 and r²SCAN the end reacted as it relaxed, so it was relaxed again with Si110–H196, La7–H196 and La25–H196 held apart, at about a learned potential's distance. It is no minimum, and energies that count from it depend on that distance. In HSE06 the end's H₂ is stretched, so it is bound to the site and not free. In HSE06 and r²SCAN the program warned that the band's barrier is doubtful. In HSE06 and r²SCAN no point of the path is higher than its end, which stands for the top. In r²SCAN another route's start, with the reactants placed otherwise, lies 1.14 eV under this one's, so the barrier from there is that much higher.", "HSE06": 1.86, "HISS": 1.93, "r²SCAN": 1.78}], "agreement": {"margin": 0.05, "all methods": {"on_each_member's_sign": {"agree": 2, "disagree": 0, "too_close_to_tell": 1}, "on_each_pair's_order": {"agree": 2, "disagree": 0, "too_close_to_tell": 1}}, "HISS against HSE06": {"on_each_member's_sign": {"agree": 3, "disagree": 0}, "on_each_pair's_order": {"agree": 2, "disagree": 0, "too_close_to_tell": 1}, "mean_difference": 0.1, "mean_absolute_difference_as_percent_of_the_mean_size": 7.9, "mean_absolute_difference_in_changes_between_members_as_percent_of_their_mean_size": 11.5}, "r²SCAN against HSE06": {"on_each_member's_sign": {"agree": 2, "disagree": 0, "too_close_to_tell": 1}, "on_each_pair's_order": {"agree": 2, "disagree": 0, "too_close_to_tell": 1}, "mean_difference": -0.0333, "mean_absolute_difference_as_percent_of_the_mean_size": 3.1, "mean_absolute_difference_in_changes_between_members_as_percent_of_their_mean_size": 4.9}}}, {"quantity": "the reverse barrier, in eV", "methods_and_checks": [{"for": ["H that leaves", "a proton that strips its H"], "about": "Plane-wave PAW DFT, with waves that fade out about a cutoff of 510 eV and end at 561, the one k-point (¼, ¼, ¼) and 0.01 eV of Gaussian smearing. A learned potential proposed each route, and r²SCAN and HSE06 each relaxed its ends and its elastic band, unless a member's note says otherwise. The other hybrids are single points on HSE06's path, and the other functionals on r²SCAN's. Each member has its own lowest route, so the partner atoms can differ, as well as what the series changes. A route has a start and an end. Each is this route's own local minimum, with the reactants or the products side by side, and their lowest form can lie well under it. Against 10 measured activation energies of H₂'s reaction with dangling bonds and of the H's loss, with zero-point terms, HSE06 was 0.35 eV off on average (16% of their size). That missed our marks, but beat predicting no change between like cases. The others' mean misses were: HISS 0.36 eV (17%), r²SCAN 0.39 eV (18%). At the Si and Ge of a channel, its barriers counted from H₂ in the gas were on average 0.33 eV too low (21%), and its energies to free an H atom 0.48 eV too high (18%). Some of the measured barriers count from H₂ dissolved in the oxide, which could move that first error by 0.1 eV (6%) either way. Those are all in Si, SiGe, SiC or SiO₂, and no other material's, passivant's or step's energy was checked."}, {"for": ["H₂"], "about": "Plane-wave PAW DFT, with waves that fade out about a cutoff of 510 eV and end at 561, the one k-point (¼, ¼, ¼) and 0.01 eV of Gaussian smearing. A learned potential proposed each route, and r²SCAN and HSE06 each relaxed its ends and its elastic band, unless a member's note says otherwise. The other hybrids are single points on HSE06's path, and the other functionals on r²SCAN's. Each member has its own lowest route, so the partner atoms can differ, as well as what the series changes. A route has a start and an end. Each is this route's own local minimum, with the reactants or the products side by side, and their lowest form can lie well under it. A site alone was relaxed once from the clean stack's structure, with no search for lower forms. Against 10 measured activation energies of H₂'s reaction with dangling bonds and of the H's loss, with zero-point terms, HSE06 was 0.35 eV off on average (16% of their size). That missed our marks, but beat predicting no change between like cases. The others' mean misses were: HISS 0.36 eV (17%), r²SCAN 0.39 eV (18%). At the Si and Ge of a channel, its barriers counted from H₂ in the gas were on average 0.33 eV too low (21%), and its energies to free an H atom 0.48 eV too high (18%). Some of the measured barriers count from H₂ dissolved in the oxide, which could move that first error by 0.1 eV (6%) either way. Those are all in Si, SiGe, SiC or SiO₂, and no other material's, passivant's or step's energy was checked."}], "members": [{"member": "H that leaves", "note": "The step is H in the O vacancy → the vacancy + H on a nearby anion, in a cell of charge +1.", "HSE06": 0.15, "HISS": 0.2, "r²SCAN": 0.07}, {"member": "H₂", "note": "The step is the O vacancy + H₂ → 2 H on its cations. In HSE06 an atom over 5 Å away moves by over 0.4 Å between the ends, so the energies may include a change in the stack itself. In r²SCAN the start's H₂ is stretched, so it is bound to the site and not free. In r²SCAN the start lies under 0.03 eV below the top, and so is hardly a minimum. The two paths differ in whether La8–O81, La24–O181, La34–O62, La8–O168, La14–O56 and La19–H196 change, so some of the functionals' spread may come from that.", "HSE06": 1.02, "HISS": 1.2, "r²SCAN": 0.93, "r²SCAN+rVV10": 0.9, "RPBE": 0.76}, {"member": "a proton that strips its H", "note": "The step is H in the O vacancy + H on a nearby anion → the vacancy + H₂, in a cell of charge +2. In HSE06 and r²SCAN the end reacted as it relaxed, so it was relaxed again with Si110–H196, La7–H196 and La25–H196 held apart, at about a learned potential's distance. It is no minimum, and energies that count from it depend on that distance. In HSE06 the end's H₂ is stretched, so it is bound to the site and not free. In HSE06 and r²SCAN the program warned that the band's barrier is doubtful. In HSE06 and r²SCAN no point of the path is higher than its end, which stands for the top. In r²SCAN another route's start, with the reactants placed otherwise, lies 1.14 eV under this one's, so the barrier from there is that much higher.", "HSE06": 0.0, "HISS": 0.0, "r²SCAN": 0.0}], "agreement": {"margin": 0.05, "all methods": {"on_each_member's_sign": {"agree": 2, "disagree": 0, "too_close_to_tell": 1}, "on_each_pair's_order": {"agree": 3, "disagree": 0}}, "HISS against HSE06": {"on_each_member's_sign": {"agree": 2, "disagree": 0, "too_close_to_tell": 1}, "on_each_pair's_order": {"agree": 3, "disagree": 0}, "mean_difference": 0.0767, "mean_absolute_difference_as_percent_of_the_mean_size": 19.7, "mean_absolute_difference_in_changes_between_members_as_percent_of_their_mean_size": 17.6}, "r²SCAN against HSE06": {"on_each_member's_sign": {"agree": 2, "disagree": 0, "too_close_to_tell": 1}, "on_each_pair's_order": {"agree": 3, "disagree": 0}, "mean_difference": -0.0567, "mean_absolute_difference_as_percent_of_the_mean_size": 14.5, "mean_absolute_difference_in_changes_between_members_as_percent_of_their_mean_size": 8.8}}}, {"quantity": "the reaction energy, in eV", "methods_and_checks": [{"for": ["H that leaves", "a proton that strips its H"], "about": "Plane-wave PAW DFT, with waves that fade out about a cutoff of 510 eV and end at 561, the one k-point (¼, ¼, ¼) and 0.01 eV of Gaussian smearing. A learned potential proposed each route, and r²SCAN and HSE06 each relaxed its ends and its elastic band, unless a member's note says otherwise. The other hybrids are single points on HSE06's path, and the other functionals on r²SCAN's. Each member has its own lowest route, so the partner atoms can differ, as well as what the series changes. A route has a start and an end. Each is this route's own local minimum, with the reactants or the products side by side, and their lowest form can lie well under it. Against 10 measured activation energies of H₂'s reaction with dangling bonds and of the H's loss, with zero-point terms, HSE06 was 0.35 eV off on average (16% of their size). That missed our marks, but beat predicting no change between like cases. The others' mean misses were: HISS 0.36 eV (17%), r²SCAN 0.39 eV (18%). At the Si and Ge of a channel, its barriers counted from H₂ in the gas were on average 0.33 eV too low (21%), and its energies to free an H atom 0.48 eV too high (18%). Some of the measured barriers count from H₂ dissolved in the oxide, which could move that first error by 0.1 eV (6%) either way. Those are all in Si, SiGe, SiC or SiO₂, and no other material's, passivant's or step's energy was checked."}, {"for": ["H₂"], "about": "Plane-wave PAW DFT, with waves that fade out about a cutoff of 510 eV and end at 561, the one k-point (¼, ¼, ¼) and 0.01 eV of Gaussian smearing. A learned potential proposed each route, and r²SCAN and HSE06 each relaxed its ends and its elastic band, unless a member's note says otherwise. The other hybrids are single points on HSE06's path, and the other functionals on r²SCAN's. Each member has its own lowest route, so the partner atoms can differ, as well as what the series changes. A route has a start and an end. Each is this route's own local minimum, with the reactants or the products side by side, and their lowest form can lie well under it. A site alone was relaxed once from the clean stack's structure, with no search for lower forms. Against 10 measured activation energies of H₂'s reaction with dangling bonds and of the H's loss, with zero-point terms, HSE06 was 0.35 eV off on average (16% of their size). That missed our marks, but beat predicting no change between like cases. The others' mean misses were: HISS 0.36 eV (17%), r²SCAN 0.39 eV (18%). At the Si and Ge of a channel, its barriers counted from H₂ in the gas were on average 0.33 eV too low (21%), and its energies to free an H atom 0.48 eV too high (18%). Some of the measured barriers count from H₂ dissolved in the oxide, which could move that first error by 0.1 eV (6%) either way. Those are all in Si, SiGe, SiC or SiO₂, and no other material's, passivant's or step's energy was checked."}], "members": [{"member": "H that leaves", "note": "The step is H in the O vacancy → the vacancy + H on a nearby anion, in a cell of charge +1.", "HSE06": 1.74, "HISS": 1.91, "r²SCAN": 1.83}, {"member": "H₂", "note": "The step is the O vacancy + H₂ → 2 H on its cations. In HSE06 an atom over 5 Å away moves by over 0.4 Å between the ends, so the energies may include a change in the stack itself. In r²SCAN the start's H₂ is stretched, so it is bound to the site and not free. In r²SCAN the start lies under 0.03 eV below the top, and so is hardly a minimum. The two paths differ in whether La8–O81, La24–O181, La34–O62, La8–O168, La14–O56 and La19–H196 change, so some of the functionals' spread may come from that.", "HSE06": -0.96, "HISS": -1.13, "r²SCAN": -0.9, "r²SCAN+rVV10": -0.88, "RPBE": -0.7}, {"member": "a proton that strips its H", "note": "The step is H in the O vacancy + H on a nearby anion → the vacancy + H₂, in a cell of charge +2. In HSE06 and r²SCAN the end reacted as it relaxed, so it was relaxed again with Si110–H196, La7–H196 and La25–H196 held apart, at about a learned potential's distance. It is no minimum, and energies that count from it depend on that distance. In HSE06 the end's H₂ is stretched, so it is bound to the site and not free. In HSE06 and r²SCAN the program warned that the band's barrier is doubtful. In HSE06 and r²SCAN no point of the path is higher than its end, which stands for the top. In r²SCAN another route's start, with the reactants placed otherwise, lies 1.14 eV under this one's, so the barrier from there is that much higher.", "HSE06": 1.86, "HISS": 1.93, "r²SCAN": 1.78}], "agreement": {"margin": 0.05, "all methods": {"on_each_member's_sign": {"agree": 3, "disagree": 0}, "on_each_pair's_order": {"agree": 2, "disagree": 0, "too_close_to_tell": 1}}, "HISS against HSE06": {"on_each_member's_sign": {"agree": 3, "disagree": 0}, "on_each_pair's_order": {"agree": 2, "disagree": 0, "too_close_to_tell": 1}, "mean_difference": 0.0233, "mean_absolute_difference_as_percent_of_the_mean_size": 9.0, "mean_absolute_difference_in_changes_between_members_as_percent_of_their_mean_size": 12.1}, "r²SCAN against HSE06": {"on_each_member's_sign": {"agree": 3, "disagree": 0}, "on_each_pair's_order": {"agree": 2, "disagree": 0, "too_close_to_tell": 1}, "mean_difference": 0.0233, "mean_absolute_difference_as_percent_of_the_mean_size": 5.0, "mean_absolute_difference_in_changes_between_members_as_percent_of_their_mean_size": 6.0}}}]}